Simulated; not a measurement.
{"series": "Ions by the loss of I from TeIₙ, in the gas", "what_changes": "the number of I ligands, n", "about": "These values are gathered from the members' own records, and the series may have further members that aren't given here. A pair of members is compared in the methods that have both. The methods disagree on it if two put it in opposite orders, each by more than any stated margin, and it's otherwise too close to tell if one is within that margin. Signs are counted likewise. A percentage is null where the mean size is within the margin. Agreement between methods doesn't show that they're right.", "quantities": [{"quantity": "the threshold at 0 K of dissociative attachment, with the electron on what is lost, in eV", "methods_and_checks": ["A threshold is the least energy that an electron has to bring for the parts at rest, with no barrier or resonance calculated, and a negative one means that the step gives out energy. Single points in PySCF, in a triple-zeta basis with diffuse functions (quadruple zeta for CCSD(T)), on ωB97X-D3(BJ) structures, with a shared spin–orbit shift and, unless the value is vertical, zero-point energy. A member may never have been made. Each ion has the lowest form that any start reached. Other isomers weren't searched for, and may lie lower. Thresholds of attachment aren't checked against measurements."], "members": [{"member": "e⁻ + TeI → Te + I⁻", "ωB97M-V": -1.23, "PBE0-D3(BJ)": -1.04, "r²SCAN-D4": -1.11, "B2GP-PLYP-D3(BJ)": -1.13, "CCSD(T)": -1.24}, {"member": "e⁻ + TeI2 → TeI + I⁻", "ωB97M-V": -1.54, "PBE0-D3(BJ)": -1.39, "r²SCAN-D4": -1.5, "B2GP-PLYP-D3(BJ)": -1.39, "CCSD(T)": -1.49}, {"member": "e⁻ + TeI3 → TeI2 + I⁻", "ωB97M-V": -2.52, "PBE0-D3(BJ)": -2.15, "r²SCAN-D4": -2.09, "B2GP-PLYP-D3(BJ)": -2.26, "CCSD(T)": -2.49}, {"member": "e⁻ + TeI4 → TeI3 + I⁻", "ωB97M-V": -1.97, "PBE0-D3(BJ)": -1.82, "r²SCAN-D4": -1.96, "B2GP-PLYP-D3(BJ)": -1.77, "CCSD(T)": -1.93}], "agreement": {"margin": 0.05, "all methods": {"on_each_member's_sign": {"agree": 4, "disagree": 0}, "on_each_pair's_order": {"agree": 6, "disagree": 0}}, "PBE0-D3(BJ) against ωB97M-V": {"on_each_member's_sign": {"agree": 4, "disagree": 0}, "on_each_pair's_order": {"agree": 6, "disagree": 0}, "mean_difference": 0.215, "mean_absolute_difference_as_percent_of_the_mean_size": 11.8, "mean_absolute_difference_in_changes_between_members_as_percent_of_their_mean_size": 16.3}, "r²SCAN-D4 against ωB97M-V": {"on_each_member's_sign": {"agree": 4, "disagree": 0}, "on_each_pair's_order": {"agree": 6, "disagree": 0}, "mean_difference": 0.15, "mean_absolute_difference_as_percent_of_the_mean_size": 8.3, "mean_absolute_difference_in_changes_between_members_as_percent_of_their_mean_size": 31.2}, "B2GP-PLYP-D3(BJ) against ωB97M-V": {"on_each_member's_sign": {"agree": 4, "disagree": 0}, "on_each_pair's_order": {"agree": 6, "disagree": 0}, "mean_difference": 0.178, "mean_absolute_difference_as_percent_of_the_mean_size": 9.8, "mean_absolute_difference_in_changes_between_members_as_percent_of_their_mean_size": 12.3}, "CCSD(T) against ωB97M-V": {"on_each_member's_sign": {"agree": 4, "disagree": 0}, "on_each_pair's_order": {"agree": 6, "disagree": 0}, "mean_difference": 0.0275, "mean_absolute_difference_as_percent_of_the_mean_size": 1.8, "mean_absolute_difference_in_changes_between_members_as_percent_of_their_mean_size": 4.4}}}, {"quantity": "the threshold at 0 K of dissociative ionisation, in eV", "methods_and_checks": ["A threshold is the least energy that an electron has to bring for the parts at rest, with no barrier or resonance calculated, and a negative one means that the step gives out energy. Single points in PySCF, in a triple-zeta basis with diffuse functions (quadruple zeta for CCSD(T)), on ωB97X-D3(BJ) structures, with a shared spin–orbit shift and, unless the value is vertical, zero-point energy. A member may never have been made. Each ion has the lowest form that any start reached. Other isomers weren't searched for, and may lie lower. The check that follows covers only the members that are marked as within it. On 16 measured thresholds of dissociative ionisation (of halomethanes, three hydrides and three carbonyls), ωB97M-V is off by a mean of 0.25 eV (2.1%), which passes the limit of 3% that was set beforehand, as do its trends."], "members": [{"member": "e⁻ + TeI → Te⁺ + I + 2 e⁻", "ωB97M-V": 10.69, "PBE0-D3(BJ)": 10.92, "r²SCAN-D4": 10.92, "B2GP-PLYP-D3(BJ)": 10.67, "CCSD(T)": 10.55}, {"member": "e⁻ + TeI2 → TeI⁺ + I + 2 e⁻", "ωB97M-V": 9.87, "PBE0-D3(BJ)": 9.95, "r²SCAN-D4": 9.82, "B2GP-PLYP-D3(BJ)": 9.87, "CCSD(T)": 9.84}, {"member": "e⁻ + TeI3 → TeI2⁺ + I + 2 e⁻", "ωB97M-V": 8.66, "PBE0-D3(BJ)": 8.9, "r²SCAN-D4": 8.9, "B2GP-PLYP-D3(BJ)": 8.77, "CCSD(T)": 8.65}, {"member": "e⁻ + TeI4 → TeI3⁺ + I + 2 e⁻", "ωB97M-V": 8.22, "PBE0-D3(BJ)": 8.49, "r²SCAN-D4": 8.47, "B2GP-PLYP-D3(BJ)": 8.39, "CCSD(T)": 8.2}], "agreement": {"margin": 0.05, "all methods": {"on_each_member's_sign": {"agree": 4, "disagree": 0}, "on_each_pair's_order": {"agree": 6, "disagree": 0}}, "PBE0-D3(BJ) against ωB97M-V": {"on_each_member's_sign": {"agree": 4, "disagree": 0}, "on_each_pair's_order": {"agree": 6, "disagree": 0}, "mean_difference": 0.205, "mean_absolute_difference_as_percent_of_the_mean_size": 2.2, "mean_absolute_difference_in_changes_between_members_as_percent_of_their_mean_size": 6.7}, "r²SCAN-D4 against ωB97M-V": {"on_each_member's_sign": {"agree": 4, "disagree": 0}, "on_each_pair's_order": {"agree": 6, "disagree": 0}, "mean_difference": 0.168, "mean_absolute_difference_as_percent_of_the_mean_size": 2.1, "mean_absolute_difference_in_changes_between_members_as_percent_of_their_mean_size": 10.6}, "B2GP-PLYP-D3(BJ) against ωB97M-V": {"on_each_member's_sign": {"agree": 4, "disagree": 0}, "on_each_pair's_order": {"agree": 6, "disagree": 0}, "mean_difference": 0.065, "mean_absolute_difference_as_percent_of_the_mean_size": 0.8, "mean_absolute_difference_in_changes_between_members_as_percent_of_their_mean_size": 7.9}, "CCSD(T) against ωB97M-V": {"on_each_member's_sign": {"agree": 4, "disagree": 0}, "on_each_pair's_order": {"agree": 6, "disagree": 0}, "mean_difference": -0.05, "mean_absolute_difference_as_percent_of_the_mean_size": 0.5, "mean_absolute_difference_in_changes_between_members_as_percent_of_their_mean_size": 4.6}}}, {"quantity": "the threshold at 0 K of dissociative attachment, with the electron on what remains, in eV", "methods_and_checks": ["A threshold is the least energy that an electron has to bring for the parts at rest, with no barrier or resonance calculated, and a negative one means that the step gives out energy. Single points in PySCF, in a triple-zeta basis with diffuse functions (quadruple zeta for CCSD(T)), on ωB97X-D3(BJ) structures, with a shared spin–orbit shift and, unless the value is vertical, zero-point energy. A member may never have been made. Each ion has the lowest form that any start reached. Other isomers weren't searched for, and may lie lower. Thresholds of attachment aren't checked against measurements."], "members": [{"member": "e⁻ + TeI → Te⁻ + I", "ωB97M-V": -0.21, "PBE0-D3(BJ)": 0.01, "r²SCAN-D4": -0.04, "B2GP-PLYP-D3(BJ)": -0.05, "CCSD(T)": -0.17}, {"member": "e⁻ + TeI2 → TeI⁻ + I", "ωB97M-V": -0.97, "PBE0-D3(BJ)": -0.72, "r²SCAN-D4": -0.76, "B2GP-PLYP-D3(BJ)": -0.78, "CCSD(T)": -0.92}, {"member": "e⁻ + TeI3 → TeI2⁻ + I", "ωB97M-V": -2.23, "PBE0-D3(BJ)": -1.89, "r²SCAN-D4": -1.92, "B2GP-PLYP-D3(BJ)": -1.98, "CCSD(T)": -2.13}, {"member": "e⁻ + TeI4 → TeI3⁻ + I", "ωB97M-V": -2.87, "PBE0-D3(BJ)": -2.5, "r²SCAN-D4": -2.55, "B2GP-PLYP-D3(BJ)": -2.57, "CCSD(T)": -2.77}], "agreement": {"margin": 0.05, "all methods": {"on_each_member's_sign": {"agree": 3, "disagree": 0, "too_close_to_tell": 1}, "on_each_pair's_order": {"agree": 6, "disagree": 0}}, "PBE0-D3(BJ) against ωB97M-V": {"on_each_member's_sign": {"agree": 3, "disagree": 0, "too_close_to_tell": 1}, "on_each_pair's_order": {"agree": 6, "disagree": 0}, "mean_difference": 0.295, "mean_absolute_difference_as_percent_of_the_mean_size": 18.8, "mean_absolute_difference_in_changes_between_members_as_percent_of_their_mean_size": 5.8}, "r²SCAN-D4 against ωB97M-V": {"on_each_member's_sign": {"agree": 3, "disagree": 0, "too_close_to_tell": 1}, "on_each_pair's_order": {"agree": 6, "disagree": 0}, "mean_difference": 0.253, "mean_absolute_difference_as_percent_of_the_mean_size": 16.1, "mean_absolute_difference_in_changes_between_members_as_percent_of_their_mean_size": 6.0}, "B2GP-PLYP-D3(BJ) against ωB97M-V": {"on_each_member's_sign": {"agree": 3, "disagree": 0, "too_close_to_tell": 1}, "on_each_pair's_order": {"agree": 6, "disagree": 0}, "mean_difference": 0.225, "mean_absolute_difference_as_percent_of_the_mean_size": 14.3, "mean_absolute_difference_in_changes_between_members_as_percent_of_their_mean_size": 5.2}, "CCSD(T) against ωB97M-V": {"on_each_member's_sign": {"agree": 4, "disagree": 0}, "on_each_pair's_order": {"agree": 6, "disagree": 0}, "mean_difference": 0.0725, "mean_absolute_difference_as_percent_of_the_mean_size": 4.6, "mean_absolute_difference_in_changes_between_members_as_percent_of_their_mean_size": 2.5}}}]}